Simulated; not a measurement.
{"step": "SiH3N(CH3)2* → N(CH3)2* + SiH3*", "covered_by": "I*, 8 in the cell, or 5.2 a nm²", "face": "NbSi₂(10-12)", "about": "Part of a network of reactions for the thermal atomic layer deposition of NbSi2 on itself. The slab was cut from the crystal at rev-vdW-DF2's lattice (a = 4.810, c = 6.607 Å), and is 7.6 Å thick, with its lowest 52% of atoms held and Si outermost. In rev-vdW-DF2 it had the lowest surface energy, by only 1 to 3%, of 24 endings of 6 low-index faces that aren't polar, each in its smallest cell, at chemical potentials midway between those of the film's equilibria with its two neighbouring solids. In rev-vdW-DF2's tests of this slab with Cl, CO and an adatom, a finer k-mesh than the energies' moved an energy of adsorption by up to 0.006 eV (0.5%), a wider cell (where the site was the same) by 0.01 eV (1.0%), and more held layers by 0.03 eV (2.5%), where the percentages are of those energies' mean size.", "method": "Plane-wave PAW DFT in our DFT code. rev-vdW-DF2 made the structures and vibrations, from starts that learned potentials proposed, and r²SCAN+rVV10, optB88-vdW and RPBE are single points on those structures. optB88-vdW is close kin to rev-vdW-DF2, so their agreement shows little. RPBE has no dispersion, so it binds large fragments too weakly, to the slab and to each other. A star marks what is adsorbed. Energies are electronic, with no zero-point energy unless they say so. PET-MAD ran with D3 dispersion. The slab is Nb27Si60, with its lowest 45 atoms held, in a cell of 1.53 nm² by 25 Å, with a dipole correction. Its k-mesh is 2×2 shifted for structures and 3×3 shifted for energies, which are extrapolated from a Gaussian smearing of 0.2 eV. Each energy had a search for lower electronic states. rev-vdW-DF2's also tested for a magnet, and the other methods have spin only where it found one. In a bond or a structure the slab's atoms are marked (s) and the layer's (l), and z is from the slab's highest atom under the layer alone. Atoms count as bonded within 1.22 times the sum of their covalent radii plus 0.1 Å, and hollows of different stacking aren't told apart. Wavenumbers are with the slab held still, so by the reduced mass the stretch of a bond to one of its atoms is too low, by up to about half where that atom is much the lighter. The layer is held still too, so the stretch of a heavy atom's bond to one of its light atoms can be several times too low. The layer's copies are spectators, and whatever the equation names is added to them. Every structure has that same count, which stay whole on the slab but are arranged anew, and its energy is taken against the layer alone, as its own search arranged it, which needn't be the lowest way. What is added can squeeze the spectators into the rest of a small cell, which can cost more than on a wide face at this coverage. Only a metal atom that is added, bare or in a complex, may bond to spectators, and not if one of its ligands is their like. Any other bond to one counts as another species, and so as another step. Whether such a layer would form, or last at a process's temperature, isn't tested here. Each reactant and product is at its lowest found, in a cell of its own with the whole layer. But SiH3N(CH3)2* was sought by landing the free molecule, so a lower form may lie behind a barrier. A path may pass through such a form, and the values still count from the given one.", "the_layer_alone_in_rev-vdW-DF2": {"copies_by_their_bonds": {"I to 1 Nb and 1 Si": 6, "I to 1 Si": 2}}, "search": "The learned potential PET-MAD began 18 scans and 40 guesses with the bonds half made, tried tops in 64 further arrangements of the spectators, and refined the lowest. DFT tried 2 of its lowest paths, and a lower one may exist. Moves between sites, of the spectators too, are taken to be faster than the step.", "known_errors": ["Against 15 barriers of small molecules on Ru, Rh, Ir and NiAl, derived from measurements (three are those of functionals that match molecular beams, one of them RPBE), the mean absolute error was 0.41 eV (46% of the mean size) in rev-vdW-DF2, 0.50 (55%) in r²SCAN+rVV10, 0.35 (39%) in optB88-vdW and 0.16 (18%) in RPBE. On average rev-vdW-DF2 put the 7 from the gas 0.56 eV (77%) too low, the 5 splittings on the surface 0.29 eV (31%) too low and the 3 recombinations 0.28 eV (22%) too high. In rev-vdW-DF2, 29 differences between them of over 0.2 eV (0.87 on average) were 58% off, and 86% had the right sign. So rev-vdW-DF2 missed our pass mark (0.2 eV and 25%, with differences under 50% off and 85% right in sign). RPBE met it. Trends between faces are barely tested. No measured case had a halogen, a precursor or a large ligand, or was on Mo or a silicide.", "That check is of clean faces. Among spectators only two values were checked, water's binding among O on Ru and CO's barrier to burning among O on Rh (with 0.44 of a layer, against the measured 0.5), and the mean absolute error was 0.18 eV (20% of the mean size) in rev-vdW-DF2, 0.33 (37%) in r²SCAN+rVV10, 0.18 (21%) in optB88-vdW and 0.27 (30%) in RPBE. These are too few for a pass.", "A lower arrangement may exist. A fragment that is no step's reactant has seldom had such a start.", "Of 161 random states and tops on covered faces, a search twice as long from another seed found one lower by over 0.1 eV for 29 (18%), by 1.12 eV at most, and only a higher one for 25. It found one for 1 of the 2 that had none.", "In 14 random cases with no spin in the narrower cells, VASP's r²SCAN+rVV10 gave the saddles' heights over their two ends within 0.008 eV of this program's on average (1.0% of their mean size), and 0.04 eV at worst."], "outcome": "The top is a saddle that was converged on DFT's forces, with a negative curvature along its mode. DFT relaxations from its two sides gave the structures before and after it. Those could stop at 0.05 eV/Å, so either may be a shelf and no true minimum.", "top_above_the_reactants_eV": {"covered": {"rev-vdW-DF2": 1.42, "r²SCAN+rVV10": 1.64, "optB88-vdW": 1.6, "RPBE": 1.33, "range": "0.31 eV, 21% of their mean size (0.22 eV without RPBE)"}, "clean": {"rev-vdW-DF2": 0.31, "r²SCAN+rVV10": 0.38, "optB88-vdW": 0.31, "RPBE": 0.35}}, "top_above_the_free_molecule_eV": {"covered": {"rev-vdW-DF2": 0.67, "r²SCAN+rVV10": 0.82, "optB88-vdW": 0.81, "RPBE": 2.29, "range": "1.62 eV, 141% of their mean size (0.15 eV without RPBE)", "signs": "agree"}, "clean": {"rev-vdW-DF2": -1.4, "r²SCAN+rVV10": -1.45, "optB88-vdW": -1.21, "RPBE": -0.21}}, "rise_of_the_top_from_the_clean_face_eV": {"rev-vdW-DF2": 2.07, "r²SCAN+rVV10": 2.28, "optB88-vdW": 2.02, "RPBE": 2.49, "range": "0.47 eV, 21% of their mean size (0.26 eV without RPBE)", "signs": "agree"}, "rates": {"about": "By transition-state theory, at kT/h over the highest in free energy of the top and the two sides, with no tunnelling, diffusion or count of equivalent paths. Where two fragments meet, a constant is per site, and is to be multiplied by both coverages. The adsorbate's atoms vibrate harmonically on a rigid slab, with imaginary modes and those under 50 cm⁻¹ raised to that, which understates the entropy of what is loosely bound. They leave out the layer's own vibrations and the entropy of its arrangements. The products apart have no energy here, so no rise to them is counted.", "°C": [200, 300, 400], "forward": {"rev-vdW-DF2_zero_point_change_to_the_top_eV": -0.1, "rev-vdW-DF2_prefactor_over_the_top_at_300_°C_per_s": "6.7e+11", "log10_rate_constant_per_s": {"rev-vdW-DF2": [-2.3, 0.2, 1.9], "r²SCAN+rVV10": [-4.6, -1.8, 0.3], "optB88-vdW": [-4.1, -1.4, 0.6], "RPBE": [-1.3, 1.0, 2.6], "range": [3.3, 2.8, 2.3], "range_without_RPBE": [2.3, 2.0, 1.6]}}, "from_the_gas": {"about": "Of an ideal gas that is trapped at every collision, and then either leaves or takes this step, on 15 sites a nm². It assumes a free way to where the path begins, which may be a ready hole in the layer, so the real chance may be orders of magnitude lower.", "collisions_per_site_and_s_at_10_Pa": [9300.0, 8500.0, 7800.0], "log10_chance_per_collision_if_the_way_in_is_free": {"rev-vdW-DF2": [-14.0, -12.6, -11.7], "r²SCAN+rVV10": [-15.5, -13.9, -12.8], "optB88-vdW": [-15.4, -13.9, -12.7], "RPBE": [-31.2, -26.8, -23.8], "range": [17.2, 14.2, 12.1], "range_without_RPBE": [1.5, 1.3, 1.1]}}}, "in_rev-vdW-DF2": {"apart": {"SiH3N(CH3)2*": "N to 1 Si", "SiH3*": "Si to 1 Nb and 1 Si; H to 1 Nb"}, "along_the_path": {"before": {"eV_against_the_top_on_the_structures_mesh": -0.09, "parting_N5–Si10_Å": 2.01, "bonded": "N to 1 Si; Si to 2 Nb and 2 Si; H to 1 Nb (×2)"}, "top": {"eV_against_the_top_on_the_structures_mesh": 0.0, "parting_N5–Si10_Å": 2.47, "bonded": "N to 1 Si; Si to 2 Nb and 2 Si; H to 1 Nb (×2)"}, "after": {"eV_against_the_top_on_the_structures_mesh": -0.07, "parting_N5–Si10_Å": 2.81, "bonded": "N to 1 Si; Si to 2 Nb and 2 Si; H to 1 Nb; H to 1 Nb and 1 Si"}}, "at_the_top": {"bonds_to_the_slab_Å": {"N5–Si(s)": [1.81], "Si10–Si(s)": [2.49, 2.66], "Si10–Nb(s)": [2.63, 2.7], "H11–Nb(s)": [1.85], "H13–Nb(s)": [1.89]}, "own_bonds_Å": {"C1–N5": 1.46, "N5–C6": 1.46, "Si10–H11": 1.73, "Si10–H12": 1.49, "Si10–H13": 1.8}, "bader_charge_e": -1.0, "bader_charges_e": {"C1": 0.3, "N5": -1.41, "C6": 0.31, "Si10": 1.24}, "work_function_eV": {"the_layer_alone": 4.75, "with_it": 4.79}, "wavenumbers_cm-1": "65i 138 155 207 225 236 251 259 298 341 396 460 531 547 574 761 859 929 1026 1064 1105 1111 1132 1215 1380 1404 1411 1424 1437 1448 1477 1538 2125 2900 2914 2952 2980 3018 3065", "to_the_nearest_spectators_Å": ["H7–I(l) 2.72", "H8–I(l) 2.79", "H2–I(l) 2.79"], "structure_Å": "C1 0.00 0.00 2.31; H2 -0.19 -0.97 1.84; H3 -0.66 0.08 3.20; H4 1.05 0.02 2.65; N5 -0.27 1.11 1.40; C6 -0.28 2.34 2.19; H7 -1.14 2.33 2.88; H8 0.63 2.40 2.81; H9 -0.35 3.23 1.55; Si10 -2.35 0.20 0.42; H11 -3.93 -0.48 0.21; H12 -2.74 0.20 1.86; H13 -1.65 -1.46 0.50; Si(s) -0.01 1.16 -0.38; Nb(s) -4.08 -0.20 -1.61; Nb(s) -1.02 -1.29 -1.28; Si(s) -3.09 2.24 -0.82; I(l) -3.44 3.69 2.34; I(l) 2.78 3.49 1.40; I(l) 1.12 -3.42 1.96"}}, "notes": ["SiH3N(CH3)2* is bound differently on the clean face (N to 1 Si; Si to 2 Nb and 1 Si; H to 1 Nb (×2)), so the two faces' values are of unlike states.", "Past the top further bonds part, to give N(CH3)2* + SiH2* + H*, so the path doesn't end at the equation's products.", "In RPBE the reactant lies above the free molecule at this structure, so barriers and rates from that state mean little there."], "doubts": ["Some of these results are doubtful; see the notes after them."], "notes_on_the_results": {"doubts": ["In rev-vdW-DF2 1 of 6 starts of SiH3N(CH3)2* didn't stay as they were. The lowest of those became SiH2N(CH3)2* + H*, 0.09 eV above the given state, which may be short-lived.", "In rev-vdW-DF2 2 of 3 starts of SiH3N(CH3)2* on the clean face didn't stay as they were. The lowest of those became SiH2N(CH3)2* + H*, 0.33 eV below the given state, which may be short-lived.", "On PET-MAD 14 of 112 starts of SiH3N(CH3)2* on the clean face broke up, so it may split as it lands. Its state is only the lowest that stayed whole.", "In rev-vdW-DF2 1 of 5 starts of SiH3* didn't stay as they were. The lowest of those became SiH2* + H*, 0.06 eV above the given state, which may be short-lived."]}, "run_times": ["a search for a fragment's layers with the learned potential PET-MAD (103 atoms): 1,825 s on 16 vCPUs (AMD EPYC).", "anneals by molecular dynamics, and relaxations with a learned potential, and not DFT (95 atoms): 102 s on one shared H100.", "relaxations with a learned potential, and not DFT (95 atoms): 1 s on one shared H100.", "rev-vdW-DF2 relaxation of a slab in our DFT code, 5 runs (95 atoms): 98 to 130 s each on 16 vCPUs (AMD EPYC).", "rev-vdW-DF2 single point on a slab in our DFT code, with a search for lower electronic states, 3 runs (95 to 108 atoms): 25 to 353 s each on 16 vCPUs (AMD EPYC).", "a search for a fragment's poses with the learned potential PET-MAD (100 atoms): 944 s on 16 vCPUs (AMD EPYC).", "a search for a step's saddles with the learned potential PET-MAD, 2 runs (100 to 108 atoms): 413 to 4,117 s each on 16 vCPUs (AMD EPYC, Intel Xeon).", "a search for a fragment's poses among spectators with the learned potential PET-MAD (108 atoms): 1,597 s on 16 vCPUs (Intel Xeon).", "rev-vdW-DF2 search for a saddle and its ends in our DFT code, with the learned potential PET-MAD choosing the steps (108 atoms): 815 s on 16 vCPUs (Intel Xeon).", "r²SCAN+rVV10 single point on a slab in our DFT code, with a search for lower electronic states, 2 runs (95 to 108 atoms): 170 to 281 s each on 16 vCPUs (AMD EPYC, Intel Xeon).", "optB88-vdW single point on a slab in our DFT code, with a search for lower electronic states, 2 runs (95 to 108 atoms): 76 to 138 s each on 16 vCPUs (AMD EPYC, Intel Xeon).", "RPBE single point on a slab in our DFT code, with a search for lower electronic states, 2 runs (95 to 108 atoms): 53 to 132 s each on 16 vCPUs (AMD EPYC, Intel Xeon).", "rev-vdW-DF2 force constants of an adsorbate by finite differences in our DFT code, 3 runs (108 atoms): 408 to 3,098 s each on 16 vCPUs (AMD EPYC, Intel Xeon)."]}